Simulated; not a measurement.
{"formula": "RbLiBe2Cl6", "space_group": "R-3", "property": "refractive index and optical absorption", "method": {"name": "r²SCAN+rVV10 by independent particles, moved to HSE06's gap, without excitons, local fields, phonons or spin–orbit coupling", "program": "dft", "known_error": "In our tests on 54 crystals with direct gaps over 1.2 eV, it missed the refractive index measured below the gap by 3% on average, while Abbe numbers were about a quarter too high, and absorption near the edge was often only half the measured."}, "notes": ["The onsets rest on HSE06's gap, which is too narrow in such halides, and leave out excitons, which lower a real edge and so take back part of that error. In our tests on five, that gap lay from 1.5 eV under the measured edge of absorption to 0.3 above it.", "The remaining notes are on the crystal's structure and ground state.", "The gap of a halide in r²SCAN+rVV10 is typically 25 to 35% too narrow, by our tests."], "structure": {"cell": {"a": 6.505, "c": 20.875}, "sites": [["Rb", "3a", 0, 0, 0], ["Li", "3b", 0, 0, 0.5], ["Be", "6c", 0, 0, 0.2356], ["Cl", "18f", 0.0137, 0.4036, 0.9062]], "relaxed_in": "r²SCAN+rVV10", "starting_structure": "a calculated one from the Alexandria database"}, "values": {"refractive_index_at_long_wavelengths": 1.59, "electronic_permittivity": 2.53, "refractive_index_at_589_nm": 1.61, "refractive_index_at_589_nm_by_polarisation": {"across c": 1.63, "along c": 1.56}, "birefringence_at_long_wavelengths": 0.061, "birefringence_at_589_nm": 0.065, "abbe_number": 53, "onset_of_direct_absorption_at_1_per_μm_eV": 7.28, "onset_above_band_gap_eV": 0.12, "onset_of_direct_absorption_at_10_per_μm_eV": 7.72, "direct_absorption_at_589_nm_per_μm": 0, "efficiency_of_an_ideal_solar_cell_0.5_μm_thick_by_direct_absorption_percent": 0.0}, "ground_state": {"method": "r²SCAN+rVV10", "program": "dft", "energy_above_hull_meV_per_atom": 75, "magnetic_order": "none"}, "notes_on_the_results": {"notes": ["Every transition is moved up by 0.81 eV, which makes the least direct gap 7.24 eV, as in HSE06. The band gap in HSE06 is 7.15 eV, and without phonons nothing is absorbed between the two.", "The transition across r²SCAN+rVV10's least direct gap, at Γ, is allowed: its Kane energy 2|p|²/m is 3.67 eV, as a mean over polarisations (5.5 across c and 0.00 along c). That is summed over the 2 transitions within about 0.03 eV of the lowest.", "Some polarisation reaches 1 per μm at 7.26 eV, and at 7.39 eV all of them do, a spread of 0.13 eV. By axis, it is first reached at 7.26 eV across c and 7.39 eV along c.", "Up to 14 eV, the mean ε₂, smoothed by 0.1 eV, has peaks of 2.6 at 8.4 eV, 3.8 at 10.2 eV, 4.1 at 10.9 eV and 4.7 at 12.1 eV."]}, "run_times": {"this_property": ["HSE06 single point with band energies (10 atoms, 25 k-points, bands at 3 k-points): 12 s on 16 vCPUs (Intel Xeon).", "r²SCAN+rVV10 single point with independent-particle optics (10 atoms, 81 k-points, 80 bands, k·p interpolation between the k-points): 56 s on 4 vCPUs (Intel Xeon).", "r²SCAN+rVV10 single point with independent-particle optics (10 atoms, 81 k-points, 1 k-point for the optics, 30 empty bands): 28 s on 4 vCPUs (Intel Xeon).", "Together these used 8.8 vCPU-minutes."]}}